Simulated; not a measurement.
{"formula": "Sr2FeMoO6", "space_group": "I4/m", "property": "surface energy and work function", "of": {"face": "(1 0 0)", "termination": "half a plane of O, with half a plane of O at 0.33 Å and Sr2FeMoO2 at 1.52 Å beneath it as cut"}, "method": {"name": "r²SCAN on a slab", "program": "dft", "known_error": "In our r²SCAN tests on four faces of Fe and Ni, work functions were 0.25 to 1.0 eV too low, and Fe's mean surface energy matched measurement; other magnets' are untested."}, "notes": ["The slab was started in the crystal's magnetic order, and no other was tried at the face.", "The surface stress is rough: in our test on one face of a metal, it went from 0.8 to 1.9 N/m with the mesh and the thickness.", "The moments are sizes, for each element's outermost atoms, however deep those lie. Each is within a sphere whose radius is about 0.4 of its atom's shortest bond, so a change in that bond at the face changes the value by that alone.", "The cut isn't flat, but goes round some atoms.", "The cut breaks 27.2 Sr–O (2.63 to 2.96 Å) and 9.1 Fe–O (2.02 Å) bonds per nm², for the two new faces together.", "In r²SCAN+U (U = 2.5 eV on Fe and 2.7 eV on Mo) the crystal has a gap of 0.30 eV. Here it's relaxed and cut without the U, which our slabs keep only for closed shells, or for magnets with a clear gap. The slab's d or f electrons may still have settled in other orbitals than the crystal's, which isn't checked directly.", "The slab's atoms weren't shaken in DFT, so any distortion that orders the orbitals at the face may have been missed. In our tests with a U on six faces whose ions have a choice of orbitals, shaking lowered two surface energies, by 12 and 23%.", "The slab is bare and stoichiometric. A learned potential (PET-OMat) chose its cut and starting positions, from which r²SCAN relaxed it. A reconstruction may have been missed, and no other thickness was tried.", "The remaining notes are on the crystal's structure and ground state.", "Without a U, r²SCAN can turn an insulating oxide or halide with moments into a metal.", "r²SCAN can give a metal moments that are too large, or that the real one lacks, and can choose the wrong order."], "caution": "The crystal's structure or ground state is in some doubt; see the notes after the results.", "structure": {"cell": {"a": 5.557, "c": 7.935}, "sites": [["Sr", "4d", 0, 0.5, 0.25], ["Fe", "2a", 0, 0, 0], ["Mo", "2b", 0, 0, 0.5], ["O", "4e", 0, 0, 0.2554], ["O", "8h", 0.2254, 0.2851, 0]], "relaxed_in": "r²SCAN", "starting_structure": "a calculated one from the Materials Project", "slab": {"atoms": 40, "thickness_A": 11.1, "surface_cell": {"a": 5.56, "b": 7.93, "gamma": 90.0}}}, "values": {"surface_energy_J_per_m2": 1.09, "work_function_eV": 3.93, "tensile_surface_stress_averaged_over_directions_N_per_m": 0.4, "outer_atoms_move_out_from_slab_middle_A": {"O": -0.17}, "moment_within_spheres_of_topmost_atoms_μB": {"Fe": 3.31}, "their_moment_within_spheres_in_the_crystal_μB": {"Fe": 3.73}}, "ground_state": {"method": "r²SCAN", "program": "dft", "energy_above_hull_meV_per_atom": 0, "magnetic_order": "ferrimagnetic"}, "notes_on_the_results": {"notes": ["The remaining notes are on the crystal's structure and ground state.", "The Fe ions lie on a symmetry axis and, by a rough count from the net moment, may have their d level partly filled. Uniform strains that split it led to no clearly lower state, but no run started from a Jahn–Teller distortion that alternates from ion to ion. So r²SCAN could have missed a gap that needs such a distortion, or an order of the orbitals or charges."]}, "run_times": {"this_property": ["The learned potential PET-OMat, first guess at the structure, which DFT may not use (10 atoms): 13 s on 4 vCPUs (AMD EPYC).", "The learned potential PET-OMat, screening and relaxations of candidate slabs, 3 runs (at most 96 atoms): from 99 s (1 face) to 4.9 min (12 faces) on 16 vCPUs, summing to 8.7 min.", "r²SCAN relaxation in a fixed cell, 5 runs (spin-polarised, cell with vacuum): from 70 s (30 atoms, 49 k-points, 8 steps) to 3.1 min (60 atoms, 28 k-points, 7 steps) on 16 vCPUs (AMD EPYC), summing to 11 min.", "r²SCAN single point, 10 runs (spin-polarised): from 64 s (10 atoms, 1,500 k-points) to 4.7 min (60 atoms, 60 k-points, cell with vacuum) on 16 vCPUs, summing to 21 min.", "Together these used 11 vCPU-hours.", "These runs were for 5 cuts of its faces together."]}}